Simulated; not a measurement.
{"formula": "CsRbCuAs", "space_group": "Ama2", "property": "refractive index and optical absorption", "method": {"name": "r²SCAN+rVV10 by independent particles, moved to HSE06's gap, without excitons, local fields, phonons or spin–orbit coupling", "program": "dft", "known_error": "In our tests on 54 crystals with direct gaps over 1.2 eV, it missed the refractive index measured below the gap by 3% on average, while Abbe numbers were about a quarter too high, and absorption near the edge was often only half the measured."}, "notes": ["The onsets share the error of HSE06's gap. In our tests on 80 compounds of Cu or Ag, HSE06 missed the measured gap by 0.35 eV on average, and was usually too narrow.", "The remaining notes are on the crystal's structure and ground state.", "The gap in r²SCAN+rVV10 is typically 20 to 30% too narrow, by our tests."], "caution": "Some of these results are doubtful; see the notes after them.", "values": {"refractive_index_at_long_wavelengths": 2.52, "electronic_permittivity": 6.34, "refractive_index_at_589_nm": 3.16, "refractive_index_at_589_nm_by_polarisation": {"along a": 3.39, "along b": 3.39, "along c": 2.65}, "birefringence_at_long_wavelengths": 0.309, "birefringence_at_589_nm": 0.745, "abbe_number": null, "onset_of_direct_absorption_at_1_per_μm_eV": 1.97, "onset_above_band_gap_eV": 0.18, "onset_of_direct_absorption_at_10_per_μm_eV": 2.26, "direct_absorption_at_589_nm_per_μm": 3.2, "efficiency_of_an_ideal_solar_cell_0.5_μm_thick_by_direct_absorption_percent": 22.8}, "structure": {"cell": {"a": 6.253, "b": 7.598, "c": 10.819}, "sites": [["Cs", "4b", 0.25, 0.1535, 0], ["Rb", "4b", 0.25, 0.1544, 0.3341], ["Cu", "4a", 0, 0, 0.672], ["As", "4b", 0.25, 0.2249, 0.6649]], "relaxed_in": "r²SCAN+rVV10", "starting_structure": "a calculated one from the Open Quantum Materials Database"}, "ground_state": {"method": "r²SCAN+rVV10", "program": "dft", "energy_above_hull_meV_per_atom": 12, "magnetic_order": "none"}, "notes_on_the_results": {"notes": ["Every transition is moved up by 0.39 eV, which makes the least direct gap 1.79 eV, as in HSE06. That is also its band gap.", "The transition across r²SCAN+rVV10's least direct gap, at Γ, is weak: its Kane energy 2|p|²/m is 0.44 eV, as a mean over polarisations (0.00 along a, 0.07 along b and 1.2 along c). That is summed over the 2 transitions within about 0.03 eV of the lowest. The first transition at that point whose mean Kane energy is 1 eV or more lies 0.70 eV higher.", "Some polarisation reaches 1 per μm at 1.83 eV, and at 2.20 eV all of them do, a spread of 0.37 eV. By axis, it is first reached at 2.20 eV along a, 2.01 eV along b and 1.83 eV along c.", "Up to 9 eV, the mean ε₂, smoothed by 0.1 eV, has peaks of 6.7 at 2.7 eV, 8.5 at 3.5 eV and 5.9 at 5.5 eV.", "Light of 589 nm lies above the direct gap, so the index there is the real part of a complex one, which we haven't tested and which can change fast with the wavelength. The mean index rises by 0.5763 from 656 to 486 nm, for an Abbe number of 3.8, which doesn't count, since the crystal absorbs at or near those wavelengths.", "Sunlight (AM1.5G) offers 19.9 mA/cm² above the band gap of 1.79 eV, of which a film 500 nm thick on a mirror, with no reflection at its front, absorbs 16.7. With only the radiative loss of a perfect absorber with that gap, a film's efficiency would be 22.8%.", "The remaining notes are on the crystal's structure and ground state.", "The crystal lies 12 meV per atom above another structure of this formula, one from OQMD in space group P2_1/m."]}, "run_times": {"this_property": ["HSE06 single point with band energies (8 atoms, 64 k-points, bands at 2 k-points): 38 s on 16 vCPUs (Intel Xeon).", "r²SCAN+rVV10 single point with independent-particle optics (8 atoms, 72 k-points, 36-point k-mesh for the optics, 97 bands, k·p interpolation between the k-points): 45 s on 4 vCPUs (Intel Xeon).", "r²SCAN+rVV10 single point with independent-particle optics (8 atoms, 72 k-points, 1 k-point for the optics, 14 empty bands): 35 s on 4 vCPUs (Intel Xeon).", "Together these used 15 vCPU-minutes."]}}